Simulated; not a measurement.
{"material": "amorphous B₆₁Si₂₀C₁₄N₅ at 2.102 g/cm³", "family": "covalent amorphous films", "design": {"base": "B", "second": "N", "second_percent": 5, "third": "C", "third_percent": 14, "fourth": "Si", "fourth_percent": 20, "packing": 82}, "nominal_atomic_percent": {"B": 61.0, "C": 14.0, "N": 5.0, "Si": 20.0}, "method": "One cell of this glass, which learned potentials quenched from the melt and DFT then relaxed. One cell's values scatter about the glass's. Springs hindered gas molecules from forming while it was hot, and where there is Si they also hinder any O from bonding to C or H. The density is an input. So fast a quench leaves far more dangling bonds than a real film has, and the composition may really crystallise or unmix. VASP then calculated the cells in r²SCAN+rVV10 at one k-point, without spin. A cell counts as relaxed if no force is over 0.15 eV/Å. A learned potential proposes how the ions follow a strain or a field, and directions in which it slides are pinned. That can leave one cell's modulus a fifth too high. The moduli are Voigt's averages, an upper bound. Neighbours are counted within 0.4 Å of the sum of their covalent radii but not across four-membered rings, and their means are over the atoms other than hydrogen. The mean bond length averages each kind of bond's median, and leaves out bonds to hydrogen. The formation energy is from the elements' crystals and molecules, whose runs had their own cutoff and k-meshes, with no correction. The electrons' responses are plain r²SCAN's. The spectrum is of independent electrons on a finer mesh, with the empty bands raised by HSE06's shift. The index is at 633 nm, from ε∞ in a finite field, with that spectrum's dispersion. A defect's absorption can pull a cell's index below √ε∞.", "check_against_measurements": {"summary": "Against measurements on deposited films, at their measured densities, this method's mean error, and its root-mean-square error in a change, were: Young's modulus 15% high and 31% (9 cases, and 4 with no value); index 31% high and 76% (10 cases, and 7 with no value); dielectric constant κ 4% low and 23% (13 cases, and 1 with no value). Over amorphous materials of all sorts, they were 1% high and 2% for 50 bond lengths, and 1% high and 13% for 53 coordination numbers. The index did no better than predicting no change. No formation energy or thermal conductivity was compared.", "properties": {"Young's modulus": {"bar": "missed, with an error in a change of 31%, against a bar of 22% and 143% for predicting no change", "least_change_taken_as_resolved": "37%"}, "dielectric constant κ": {"bar": "missed, with an error in a change of 23%, against a bar of 15% and 40% for predicting no change", "least_change_taken_as_resolved": "27%"}, "mean bond length": {"bar": "missed, with an error in a change of 2.7% among films, against a bar of 2% and 22% for predicting no change", "least_change_taken_as_resolved": "4%"}, "mean coordination number": {"bar": "missed, with an error in a change of 13% (15% among films), against a bar of 10% and 69% for predicting no change", "least_change_taken_as_resolved": "17%"}}, "failed": {"refractive index": "an error in a change of 76%, against a bar of 3.5% and 18% for predicting no change"}}, "atoms_in_the_cell": {"B": 61, "C": 14, "N": 5, "Si": 20}, "density_g_per_cm3": 2.102, "youngs_modulus_gpa": 174.603, "mean_coordination": 4.58, "mean_bond_length_angstrom": 1.834, "formation_energy_ev_per_atom": 0.25, "pressure_gpa": -5.298, "bulk_modulus_gpa": 100.308, "shear_modulus_gpa": 72.157, "hse06_gap_between_levels_at_gamma_ev": 0.173, "failures": ["It gave no response to a field. Its gap in r²SCAN is under 0.25 eV, which is too narrow for a finite field."], "structure_from_the_learned_potential": {"cubic_cell_side_angstrom": 10.485, "positions_angstrom": {"B": [[3.441, 3.627, 10.404], [9.612, 4.532, 0.727], [3.854, 5.316, 0.491], [8.246, 2.844, 6.999], [8.414, 5.782, 1.445], [6.638, 7.962, 3.835], [9.592, 9.703, 9.413], [9.573, 1.142, 9.696], [2.235, 4.668, 0.694], [8.148, 0.257, 9.134], [5.158, 8.494, 8.757], [10.419, 1.744, 8.279], [4.245, 3.754, 7.73], [6.948, 1.407, 1.154], [8.034, 1.832, 2.376], [7.707, 7.826, 5.167], [6.166, 2.095, 10.3], [1.775, 7.756, 2.624], [10.204, 5.931, 1.757], [5.171, 1.36, 1.102], [8.193, 2.788, 4.971], [0.458, 7.158, 6.784], [6.807, 0.373, 10.153], [8.883, 6.498, 9.139], [4.742, 4.124, 4.361], [8.275, 5.18, 10.206], [9.918, 6.224, 5.939], [8.359, 6.034, 5.497], [6.439, 9.238, 6.654], [8.639, 1.72, 8.269], [4.397, 2.826, 1.517], [6.302, 10.38, 1.436], [5.548, 7.639, 2.634], [5.655, 4.714, 8.024], [5.221, 10.123, 0.151], [2.422, 6.141, 3.034], [9.29, 7.392, 1.313], [3.885, 9.626, 7.042], [9.507, 7.985, 10.101], [6.856, 6.353, 4.715], [0.688, 5.422, 0.328], [4.95, 7.04, 7.111], [3.164, 4.97, 2.153], [1.882, 8.135, 0.95], [0.153, 6.803, 9.371], [4.97, 4.632, 1.765], [5.318, 0.944, 6.389], [7.271, 4.719, 5.262], [7.871, 9.094, 3.843], [0.733, 7.33, 5.099], [2.685, 3.237, 1.638], [8.023, 6.994, 0.168], [9.73, 1.511, 6.647], [5.061, 4.051, 0.224], [0.716, 6.396, 3.093], [1.851, 8.968, 8.065], [6.585, 9.132, 2.563], [2.535, 4.263, 8.076], [0.407, 7.202, 0.608], [9.983, 5.08, 9.506], [0.487, 0.233, 8.921]], "C": [[5.098, 8.642, 7.281], [1.082, 7.455, 8.152], [7.751, 8.408, 6.717], [5.076, 1.004, 9.89], [4.919, 8.57, 10.179], [0.576, 7.956, 3.664], [6.014, 6.119, 7.6], [6.086, 5.066, 4.324], [7.948, 1.82, 3.836], [4.069, 3.805, 2.812], [7.131, 3.427, 6.096], [2.049, 10.313, 9.036], [3.326, 3.064, 8.848], [9.457, 2.841, 5.878]], "N": [[3.597, 6.546, 6.673], [4.161, 0.54, 7.169], [2.582, 9.069, 6.809], [6.384, 0.049, 5.985], [9.186, 0.263, 6.112]], "Si": [[1.522, 5.303, 4.738], [7.78, 6.71, 7.489], [6.557, 5.618, 2.519], [7.858, 0.26, 4.903], [2.673, 7.744, 5.659], [3.672, 7.655, 3.489], [3.496, 4.81, 6.034], [6.699, 3.968, 9.57], [0.005, 4.278, 6.176], [1.735, 10.052, 0.38], [5.342, 2.918, 5.996], [3.522, 1.176, 8.684], [9.637, 2.398, 0.982], [9.457, 8.444, 2.962], [6.316, 7.944, 0.789], [0.519, 3.69, 8.332], [3.445, 7.245, 10.395], [2.621, 6.306, 8.305], [1.32, 1.753, 1.5], [8.834, 9.712, 7.448]]}}, "structure_relaxed_by_dft": {"cubic_cell_side_angstrom": 10.485, "positions_angstrom": {"B": [[3.488, 3.682, 10.384], [9.613, 4.506, 0.721], [3.824, 5.396, 0.474], [8.239, 2.777, 6.998], [8.413, 5.763, 1.452], [6.591, 7.922, 3.812], [9.669, 9.65, 9.44], [9.586, 1.088, 9.664], [2.254, 4.709, 0.712], [8.193, 0.18, 9.077], [5.384, 7.954, 8.56], [10.447, 1.676, 8.253], [4.368, 3.85, 7.815], [6.991, 1.353, 1.102], [8.011, 1.772, 2.363], [7.696, 7.835, 5.128], [6.325, 2.017, 10.176], [1.606, 7.677, 2.567], [10.18, 5.852, 1.758], [5.237, 1.44, 1.02], [8.132, 2.799, 4.969], [0.519, 7.153, 6.846], [6.883, 0.349, 10.092], [8.896, 6.518, 9.164], [4.666, 4.116, 4.432], [8.295, 5.162, 10.217], [10.035, 6.199, 5.866], [8.337, 6.055, 5.645], [6.412, 9.275, 6.607], [8.712, 1.635, 8.222], [4.476, 2.904, 1.457], [6.318, 10.312, 1.34], [5.509, 7.634, 2.6], [5.536, 4.976, 8.382], [5.268, 10.023, 10.476], [2.312, 6.127, 3.067], [9.27, 7.352, 1.348], [3.915, 9.658, 7.023], [9.525, 7.981, 10.153], [6.837, 6.34, 4.717], [0.7, 5.41, 0.341], [4.885, 7.14, 7.002], [3.039, 4.932, 2.236], [1.986, 8.2, 0.967], [0.198, 6.797, 9.422], [5.007, 4.634, 1.859], [5.32, 1.002, 6.379], [7.259, 4.73, 5.356], [7.792, 9.105, 3.799], [0.676, 7.343, 5.153], [2.75, 3.267, 1.704], [8.03, 6.974, 0.189], [9.753, 1.471, 6.584], [5.077, 4.256, 0.278], [0.63, 6.327, 3.055], [1.9, 8.995, 8.099], [6.588, 9.125, 2.537], [2.539, 4.241, 8.02], [0.405, 7.153, 0.714], [10.016, 5.061, 9.513], [0.535, 0.174, 8.935]], "C": [[5.087, 8.67, 7.131], [1.115, 7.467, 8.209], [7.737, 8.429, 6.671], [5.136, 0.969, 9.837], [4.996, 8.48, 9.99], [0.483, 7.907, 3.67], [5.848, 6.476, 8.009], [6.045, 5.066, 4.425], [7.943, 1.846, 3.811], [4.042, 3.854, 2.848], [7.129, 3.391, 6.134], [2.151, 10.34, 9.055], [3.396, 3.087, 8.869], [9.423, 2.793, 5.833]], "N": [[3.557, 6.57, 6.611], [4.172, 0.576, 7.144], [2.583, 9.111, 6.83], [6.38, 0.098, 5.94], [9.213, 0.241, 6.031]], "Si": [[1.308, 5.338, 4.802], [7.724, 6.77, 7.542], [6.599, 5.684, 2.606], [7.837, 0.266, 4.879], [2.606, 7.814, 5.675], [3.557, 7.7, 3.403], [3.386, 4.815, 6.02], [6.714, 3.961, 9.633], [10.367, 4.242, 6.287], [1.7, 10.117, 0.347], [5.308, 2.955, 6.069], [3.581, 1.2, 8.665], [9.699, 2.353, 0.887], [9.366, 8.375, 3.003], [6.27, 7.926, 0.699], [0.563, 3.647, 8.362], [3.498, 7.291, 10.353], [2.634, 6.293, 8.306], [1.377, 1.805, 1.453], [8.843, 9.711, 7.406]]}}, "run_times": ["melt and quenches on learned NEPs in LAMMPS, and an anneal on PET-MAD-S 1.6, 6 runs (100 atoms): 3,535 to 5,579 s each on 4 vCPUs (AMD EPYC, Intel Xeon).", "r²SCAN+rVV10 relaxation in VASP, 6 runs (100 atoms): 476 to 1,364 s each on 16 vCPUs (AMD EPYC, Intel Xeon).", "r²SCAN response to a field in VASP, with no result, 2 runs: 42 to 3,054 s each on 16 vCPUs (AMD EPYC, Intel Xeon).", "r²SCAN+rVV10 elastic constants in VASP, 5 runs (100 atoms): 485 to 1,145 s each on 16 vCPUs (AMD EPYC, Intel Xeon).", "HSE06 levels in VASP, 4 runs (100 atoms): 92 to 257 s each on 16 vCPUs (AMD EPYC, Intel Xeon).", "r²SCAN optical spectrum in VASP, 4 runs (100 atoms): 318 to 451 s each on 16 vCPUs (AMD EPYC).", "r²SCAN response to a field in VASP, 2 runs (100 atoms): 1,029 to 1,574 s each on 16 vCPUs (AMD EPYC, Intel Xeon).", "r²SCAN response to a field in VASP (again, by damped steps, as the Born charges had missed their sum rule) (100 atoms): 3,950 s on 16 vCPUs (AMD EPYC).", "r²SCAN+rVV10 force constants in VASP, 2 runs (100 atoms): 477 to 557 s each on 16 vCPUs (AMD EPYC, Intel Xeon).", "r²SCAN+rVV10 elastic constants in VASP, with no result: 274 s on 16 vCPUs (Intel Xeon)."]}